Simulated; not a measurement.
{"formula": "TiIn", "space_group": "P4/mmm", "property": "electric field gradients and quadrupole couplings", "method": {"name": "r²SCAN", "program": "dft", "known_error": "In our tests on 74 crystals, none a known magnet or with a U, 83 quadrupole couplings lay typically 10% from the measured ones, but small ones can be far off, and in four salts with nearly degenerate d orbitals Fe's Mössbauer splittings were mostly 1.6 to 3 times too large."}, "notes": ["The gradients are for atoms at rest. Vzz is the tensor's principal value of largest size. A coupling is the size of eQVzz/h, for the isotope's tabulated quadrupole moment Q (Stone, IAEA, INDC(NDS)-0833, 2021).", "Spin–orbit coupling is left out, which can move the gradients at and beside In. In our tests it moved some heavy elements' by next to nothing, and Bi's in Bi₂Se₃ by over half.", "The gradients are those of the magnetic state, whose order, uneven filling of the orbitals or slight distortion can give a site a gradient or an asymmetry that the structure's symmetry forbids. Where it makes a site's atoms differ, the largest is given. An NQR line leaves out the hyperfine field of that order, which would split it."], "caution": "Some of these results are doubtful; see the notes after them.", "structure": {"cell": {"a": 2.981, "c": 4.355}, "sites": [["Ti", "1a", 0, 0, 0], ["In", "1d", 0.5, 0.5, 0.5]], "relaxed_in": "r²SCAN", "starting_structure": "a calculated one from the Materials Project"}, "values": {"sites": {"Ti": {"Vzz_1e21_V_per_m2": -3.26, "asymmetry": 0.32, "isotope": "49Ti", "quadrupole_coupling_size_MHz": 19.4, "highest_NQR_line_MHz": 4.12}, "In": {"Vzz_1e21_V_per_m2": -13.0, "asymmetry": 0.2, "Vzz_axis": "along c", "isotope": "115In", "quadrupole_coupling_size_MHz": 244, "highest_NQR_line_MHz": 40.4}}}, "ground_state": {"method": "r²SCAN", "program": "dft", "energy_above_hull_meV_per_atom": 0, "magnetic_order": "antiferromagnetic"}, "notes_on_the_results": {"notes": ["By Löwdin's projections, In's p orbital along the axis of Vzz holds 1.04 electrons, and the two across it 0.76 each on average. These counts move charge from anions to cations, so they compare only between sites with like neighbours, and to about 0.03 electron. In our tests such counts followed large changes of a gradient, but not always those of about 10%.", "At Ti, a coarser mesh of k-points may change the gradient by up to a quarter, or by 0.04 × 10²¹ V/m² where it is small.", "The remaining notes are on the crystal's structure and ground state.", "Only some starts reach its moments, and DFT often gives such a metal moments that the real one lacks, so this one's may not be real.", "In its magnetic order, a distortion strains the crystal by up to 0.5%, which is averaged out in the structure that is given."]}, "run_times": {"this_property": ["r²SCAN single point with electric field gradients, 6 runs (4 atoms, spin-polarised): from 57 s (4,940 k-points) to 2.5 min (13,104 k-points) on 16 vCPUs (AMD EPYC), summing to 10 min.", "r²SCAN single point, 2 runs (4 atoms, 3,200 k-points, spin-polarised): 38 to 39 s each on 16 vCPUs (AMD EPYC).", "Together these used 3.0 vCPU-hours."]}}